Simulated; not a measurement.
{"formula": "Ca2AlVO6", "space_group": "P2_1/c", "property": "electric field gradients and quadrupole couplings", "method": {"name": "r²SCAN", "program": "dft", "known_error": "In our tests on 74 crystals, 83 quadrupole couplings of various elements lay typically 10% from the measured ones, and within 25% four times in five, though small ones can be far off."}, "notes": ["The gradients are for atoms at rest. Vzz is the tensor's principal value of largest size. A coupling is the size of eQVzz/h, for the isotope's tabulated quadrupole moment Q (Stone, IAEA, INDC(NDS)-0833, 2021). A site's number counts its element's sites in the structure's order.", "The remaining notes are on the crystal's structure and ground state.", "The gap in r²SCAN is typically 20 to 30% too narrow, by our tests."], "caution": "Some of these results are doubtful; see the notes after them.", "structure": {"cell": {"a": 5.248, "b": 5.266, "c": 9.087, "beta": 125.24}, "sites": [["Ca", "4e", 0.2545, 0.0274, 0.7496], ["Al", "2a", 0, 0, 0], ["V", "2d", 0.5, 0, 0.5], ["O", "4e", 0.1936, 0.0086, 0.2516], ["O", "4e", 0.2515, 0.7184, 0.03], ["O", "4e", 0.3123, 0.2211, 0.0303]], "relaxed_in": "r²SCAN", "starting_structure": "a calculated one from the Alexandria database"}, "values": {"sites": {"Ca": {"Vzz_1e21_V_per_m2": -1.78, "asymmetry": 0.84, "isotope": "43Ca", "quadrupole_coupling_size_MHz": 1.76, "highest_NQR_line_MHz": 0.349}, "Al": {"Vzz_1e21_V_per_m2": 0.083, "asymmetry": 0.79, "Vzz_axis": "at 63° to its shortest bond (to O)", "isotope": "27Al", "quadrupole_coupling_size_MHz": 0.293, "highest_NQR_line_MHz": 0.08}, "V": {"Vzz_1e21_V_per_m2": -0.33, "asymmetry": 0.71, "isotope": "51V", "quadrupole_coupling_size_MHz": 0.414, "highest_NQR_line_MHz": 0.084}, "O1": {"Vzz_1e21_V_per_m2": 3.65, "asymmetry": 0.23, "isotope": "17O", "quadrupole_coupling_size_MHz": 2.26, "highest_NQR_line_MHz": 0.671}, "O2": {"Vzz_1e21_V_per_m2": 3.65, "asymmetry": 0.31, "isotope": "17O", "quadrupole_coupling_size_MHz": 2.26, "highest_NQR_line_MHz": 0.666}, "O3": {"Vzz_1e21_V_per_m2": 3.74, "asymmetry": 0.33, "isotope": "17O", "quadrupole_coupling_size_MHz": 2.32, "highest_NQR_line_MHz": 0.681}}}, "ground_state": {"method": "r²SCAN", "program": "dft", "energy_above_hull_meV_per_atom": 46, "magnetic_order": "none"}, "notes_on_the_results": {"notes": ["By Löwdin's projections, Al's p orbital along the axis of Vzz holds 0.46 electrons, and the two across it 0.46 each on average. These counts move charge from anions to cations, so they compare only between sites with like neighbours, and to about 0.03 electron. In our tests an imbalance of under 0.2 electron followed the gradient poorly.", "Where the asymmetry is near 1, Vzz's sign and axis say little."]}, "run_times": {"this_property": ["r²SCAN single point with electric field gradients (20 atoms, 200 k-points): 8 s on 16 vCPUs (AMD EPYC).", "r²SCAN single point (20 atoms, 200 k-points): 10 s on 16 vCPUs (AMD EPYC).", "Together these used 4.8 vCPU-minutes."]}}